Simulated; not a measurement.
{"series": "Ions by the loss of I from MFI3, in the gas", "what_changes": "the central atom, M", "about": "These values are gathered from the members' own records, and the series may have further members that aren't given here. A pair of members is compared in the methods that have both. The methods disagree on it if two put it in opposite orders, each by more than any stated margin, and it's otherwise too close to tell if one is within that margin. Signs are counted likewise. A percentage is null where the mean size is within the margin. Agreement between methods doesn't show that they're right.", "quantities": [{"quantity": "the threshold at 0 K of dissociative attachment, with the electron on what is lost, in eV", "methods_and_checks": ["A threshold is the least energy that an electron has to bring for the parts at rest, with no barrier or resonance calculated, and a negative one means that the step gives out energy. Single points in PySCF, in a triple-zeta basis with diffuse functions (quadruple zeta for CCSD(T)), on ωB97X-D3(BJ) structures, with a shared spin–orbit shift and, unless the value is vertical, zero-point energy. A member may never have been made. Each ion has the lowest form that any start reached. Other isomers weren't searched for, and may lie lower. Thresholds of attachment aren't checked against measurements."], "members": [{"member": "e⁻ + CFI3 → CFI2 + I⁻", "ωB97M-V": -1.15, "PBE0-D3(BJ)": -1.23, "r²SCAN-D4": -1.39, "B2GP-PLYP-D3(BJ)": -1.08, "CCSD(T)": -1.15}, {"member": "e⁻ + SiFI3 → SiFI2 + I⁻", "ωB97M-V": 0.04, "PBE0-D3(BJ)": -0.01, "r²SCAN-D4": -0.13, "B2GP-PLYP-D3(BJ)": 0.06, "CCSD(T)": 0.0}, {"member": "e⁻ + GeFI3 → GeFI2 + I⁻", "ωB97M-V": -0.62, "PBE0-D3(BJ)": -0.57, "r²SCAN-D4": -0.69, "B2GP-PLYP-D3(BJ)": -0.47, "CCSD(T)": -0.54}, {"member": "e⁻ + SnFI3 → SnFI2 + I⁻", "ωB97M-V": -0.68, "PBE0-D3(BJ)": -0.66, "r²SCAN-D4": -0.77, "B2GP-PLYP-D3(BJ)": -0.57, "CCSD(T)": -0.62}], "agreement": {"margin": 0.05, "all methods": {"on_each_member's_sign": {"agree": 3, "disagree": 1}, "on_each_pair's_order": {"agree": 6, "disagree": 0}}, "PBE0-D3(BJ) against ωB97M-V": {"on_each_member's_sign": {"agree": 3, "disagree": 0, "too_close_to_tell": 1}, "on_each_pair's_order": {"agree": 6, "disagree": 0}, "mean_difference": -0.015, "mean_absolute_difference_as_percent_of_the_mean_size": 8.0, "mean_absolute_difference_in_changes_between_members_as_percent_of_their_mean_size": 12.7}, "r²SCAN-D4 against ωB97M-V": {"on_each_member's_sign": {"agree": 3, "disagree": 0, "too_close_to_tell": 1}, "on_each_pair's_order": {"agree": 6, "disagree": 0}, "mean_difference": -0.142, "mean_absolute_difference_as_percent_of_the_mean_size": 22.9, "mean_absolute_difference_in_changes_between_members_as_percent_of_their_mean_size": 16.3}, "B2GP-PLYP-D3(BJ) against ωB97M-V": {"on_each_member's_sign": {"agree": 3, "disagree": 0, "too_close_to_tell": 1}, "on_each_pair's_order": {"agree": 6, "disagree": 0}, "mean_difference": 0.0875, "mean_absolute_difference_as_percent_of_the_mean_size": 14.1, "mean_absolute_difference_in_changes_between_members_as_percent_of_their_mean_size": 11.8}, "CCSD(T) against ωB97M-V": {"on_each_member's_sign": {"agree": 3, "disagree": 0, "too_close_to_tell": 1}, "on_each_pair's_order": {"agree": 6, "disagree": 0}, "mean_difference": 0.025, "mean_absolute_difference_as_percent_of_the_mean_size": 7.2, "mean_absolute_difference_in_changes_between_members_as_percent_of_their_mean_size": 11.6}}}, {"quantity": "the threshold at 0 K of dissociative ionisation, in eV", "methods_and_checks": ["A threshold is the least energy that an electron has to bring for the parts at rest, with no barrier or resonance calculated, and a negative one means that the step gives out energy. Single points in PySCF, in a triple-zeta basis with diffuse functions (quadruple zeta for CCSD(T)), on ωB97X-D3(BJ) structures, with a shared spin–orbit shift and, unless the value is vertical, zero-point energy. A member may never have been made. Each ion has the lowest form that any start reached. Other isomers weren't searched for, and may lie lower. The check that follows covers only the members that are marked as within it. On 16 measured thresholds of dissociative ionisation (of halomethanes, three hydrides and three carbonyls), ωB97M-V is off by a mean of 0.25 eV (2.1%), which passes the limit of 3% that was set beforehand, as do its trends."], "members": [{"member": "e⁻ + CFI3 → CFI2⁺ + I + 2 e⁻", "note": "It's within the check.", "ωB97M-V": 9.43, "PBE0-D3(BJ)": 9.44, "r²SCAN-D4": 9.31, "B2GP-PLYP-D3(BJ)": 9.43, "CCSD(T)": 9.43}, {"member": "e⁻ + SiFI3 → SiFI2⁺ + I + 2 e⁻", "ωB97M-V": 10.49, "PBE0-D3(BJ)": 10.6, "r²SCAN-D4": 10.54, "B2GP-PLYP-D3(BJ)": 10.48, "CCSD(T)": 10.45}, {"member": "e⁻ + GeFI3 → GeFI2⁺ + I + 2 e⁻", "ωB97M-V": 10.41, "PBE0-D3(BJ)": 10.51, "r²SCAN-D4": 10.48, "B2GP-PLYP-D3(BJ)": 10.45, "CCSD(T)": 10.4}, {"member": "e⁻ + SnFI3 → SnFI2⁺ + I + 2 e⁻", "ωB97M-V": 10.46, "PBE0-D3(BJ)": 10.52, "r²SCAN-D4": 10.51, "B2GP-PLYP-D3(BJ)": 10.5, "CCSD(T)": 10.45}], "agreement": {"margin": 0.05, "all methods": {"on_each_member's_sign": {"agree": 4, "disagree": 0}, "on_each_pair's_order": {"agree": 3, "disagree": 0, "too_close_to_tell": 3}}, "PBE0-D3(BJ) against ωB97M-V": {"on_each_member's_sign": {"agree": 4, "disagree": 0}, "on_each_pair's_order": {"agree": 4, "disagree": 0, "too_close_to_tell": 2}, "mean_difference": 0.07, "mean_absolute_difference_as_percent_of_the_mean_size": 0.7, "mean_absolute_difference_in_changes_between_members_as_percent_of_their_mean_size": 10.5}, "r²SCAN-D4 against ωB97M-V": {"on_each_member's_sign": {"agree": 4, "disagree": 0}, "on_each_pair's_order": {"agree": 4, "disagree": 0, "too_close_to_tell": 2}, "mean_difference": 0.0125, "mean_absolute_difference_as_percent_of_the_mean_size": 0.7, "mean_absolute_difference_in_changes_between_members_as_percent_of_their_mean_size": 17.6}, "B2GP-PLYP-D3(BJ) against ωB97M-V": {"on_each_member's_sign": {"agree": 4, "disagree": 0}, "on_each_pair's_order": {"agree": 3, "disagree": 0, "too_close_to_tell": 3}, "mean_difference": 0.0175, "mean_absolute_difference_as_percent_of_the_mean_size": 0.2, "mean_absolute_difference_in_changes_between_members_as_percent_of_their_mean_size": 5.9}, "CCSD(T) against ωB97M-V": {"on_each_member's_sign": {"agree": 4, "disagree": 0}, "on_each_pair's_order": {"agree": 3, "disagree": 0, "too_close_to_tell": 3}, "mean_difference": -0.015, "mean_absolute_difference_as_percent_of_the_mean_size": 0.1, "mean_absolute_difference_in_changes_between_members_as_percent_of_their_mean_size": 3.7}}}, {"quantity": "the threshold at 0 K of dissociative attachment, with the electron on what remains, in eV", "methods_and_checks": ["A threshold is the least energy that an electron has to bring for the parts at rest, with no barrier or resonance calculated, and a negative one means that the step gives out energy. Single points in PySCF, in a triple-zeta basis with diffuse functions (quadruple zeta for CCSD(T)), on ωB97X-D3(BJ) structures, with a shared spin–orbit shift and, unless the value is vertical, zero-point energy. A member may never have been made. Each ion has the lowest form that any start reached. Other isomers weren't searched for, and may lie lower. Thresholds of attachment aren't checked against measurements."], "members": [{"member": "e⁻ + CFI3 → CFI2⁻ + I", "ωB97M-V": -0.7, "PBE0-D3(BJ)": -0.62, "r²SCAN-D4": -0.85, "B2GP-PLYP-D3(BJ)": -0.58, "CCSD(T)": -0.72}, {"member": "e⁻ + SiFI3 → SiFI2⁻ + I", "ωB97M-V": -0.26, "PBE0-D3(BJ)": -0.03, "r²SCAN-D4": -0.04, "B2GP-PLYP-D3(BJ)": -0.05, "CCSD(T)": -0.17}, {"member": "e⁻ + GeFI3 → GeFI2⁻ + I", "ωB97M-V": -1.52, "PBE0-D3(BJ)": -1.28, "r²SCAN-D4": -1.34, "B2GP-PLYP-D3(BJ)": -1.27, "CCSD(T)": -1.38}, {"member": "e⁻ + SnFI3 → SnFI2⁻ + I", "ωB97M-V": -1.71, "PBE0-D3(BJ)": -1.53, "r²SCAN-D4": -1.58, "B2GP-PLYP-D3(BJ)": -1.59, "CCSD(T)": -1.64}], "agreement": {"margin": 0.05, "all methods": {"on_each_member's_sign": {"agree": 3, "disagree": 0, "too_close_to_tell": 1}, "on_each_pair's_order": {"agree": 6, "disagree": 0}}, "PBE0-D3(BJ) against ωB97M-V": {"on_each_member's_sign": {"agree": 3, "disagree": 0, "too_close_to_tell": 1}, "on_each_pair's_order": {"agree": 6, "disagree": 0}, "mean_difference": 0.182, "mean_absolute_difference_as_percent_of_the_mean_size": 17.4, "mean_absolute_difference_in_changes_between_members_as_percent_of_their_mean_size": 10.3}, "r²SCAN-D4 against ωB97M-V": {"on_each_member's_sign": {"agree": 3, "disagree": 0, "too_close_to_tell": 1}, "on_each_pair's_order": {"agree": 6, "disagree": 0}, "mean_difference": 0.095, "mean_absolute_difference_as_percent_of_the_mean_size": 16.2, "mean_absolute_difference_in_changes_between_members_as_percent_of_their_mean_size": 22.4}, "B2GP-PLYP-D3(BJ) against ωB97M-V": {"on_each_member's_sign": {"agree": 3, "disagree": 0, "too_close_to_tell": 1}, "on_each_pair's_order": {"agree": 6, "disagree": 0}, "mean_difference": 0.175, "mean_absolute_difference_as_percent_of_the_mean_size": 16.7, "mean_absolute_difference_in_changes_between_members_as_percent_of_their_mean_size": 9.3}, "CCSD(T) against ωB97M-V": {"on_each_member's_sign": {"agree": 4, "disagree": 0}, "on_each_pair's_order": {"agree": 6, "disagree": 0}, "mean_difference": 0.07, "mean_absolute_difference_as_percent_of_the_mean_size": 7.6, "mean_absolute_difference_in_changes_between_members_as_percent_of_their_mean_size": 9.7}}}]}